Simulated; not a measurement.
{"formula": "Sc8C3ON3", "space_group": "R-3m", "property": "orbital make-up of the electronic states", "method": {"name": "r²SCAN, with Löwdin's projections of the states", "program": "our DFT code", "known_error": "In our tests on 61 crystals, our DFT code and VASP agreed within 0.05 eV on a centre and 1 point on a share nine times in ten, but another choice of orbitals often changes a share by 10 to 60% of itself, and typically moves a centre by 0.1 eV, or by 0.3 for an early metal's d and 0.7 for a metal's p."}, "notes": ["Our DFT code projects the states on free atoms' orbitals, made orthogonal by Löwdin's method, and our own script averages over energy, so counts and shares are approximate.", "A shell's centre is the mean energy of the middle 80% of its filled states, over all its element's atoms, and its marks are the means around their 10% and 90% points. Its count includes its share of the bonds, so a formally empty shell has one too.", "What a shell has below the lowest energy that is counted, as in the 2s bands of N, O and F, is left out, so its count can be short.", "Energies are from the Fermi level, and states are counted down to −12 eV. A shell may have gaps between its marks, so its centre is a mean and needn't be a level. Weight in a distant band can pull a mark far out, and the centre too.", "Densities of states are of both spins, and are converged to about 5%, except beside narrow peaks and in dips. Those at the Fermi level are averaged over about 0.1 eV, so beside a steep edge they take in its tail.", "The rest of the states lies in shells that aren't named, such as most elements' outer s, or in no orbital, as between the atoms. Most metals' empty p shells aren't projected on, so their neighbours' counts and shares take in part of that weight.", "The d shell of Sc is wide enough to take in part of the neighbours' states, so its weight in the filled states and at the Fermi level can be too high."], "structure": {"cell": {"a": 6.459, "c": 15.853}, "sites": [["Sc", "6c", 0, 0, 0.2521], ["Sc", "18h", 0.1639, 0.8361, 0.5824], ["C", "9d", 0.5, 0, 0.5], ["O", "3b", 0, 0, 0.5], ["N", "9e", 0.5, 0, 0]], "relaxed_in": "r²SCAN", "starting_structure": "a calculated one from the Alexandria database"}, "values": {"filled_shells": {"Sc 3d": {"electrons_per_atom": 1.6, "centre_eV": -2.22, "lower_mark_eV": -6.4, "upper_mark_eV": -0.3}, "C 2p": {"electrons_per_atom": 3.4, "centre_eV": -1.43, "lower_mark_eV": -3.0, "upper_mark_eV": -0.4}, "O 2p": {"electrons_per_atom": 5.0, "centre_eV": -5.69, "lower_mark_eV": -5.8, "upper_mark_eV": -4.8}, "N 2p": {"electrons_per_atom": 4.3, "centre_eV": -2.87, "lower_mark_eV": -3.8, "upper_mark_eV": -1.5}}, "states_at_the_fermi_level_per_eV_per_atom": 0.45, "mean_states_per_eV_per_atom_in_ranges_from_the_fermi_level": {"−1.5 to 0 eV": 0.59, "−0.3 to 0 eV": 0.69, "0 to 0.3 eV": 0.2, "0 to 1.5 eV": 0.18}, "shares_at_the_fermi_level_percent": {"Sc 3d": 51, "C 2p": 27, "N 2p": 8, "O 2p": 1, "the rest": 13}, "states_at_the_fermi_level_per_eV_per_atom_of_its_element": {"Sc 3d": 0.43, "C 2p": 0.62, "O 2p": 0.068, "N 2p": 0.17}}, "ground_state": {"method": "r²SCAN", "program": "our DFT code", "energy_above_hull_meV_per_atom": 105, "magnetic_order": "none"}, "notes_on_the_results": {"notes": ["Within 1.5 eV of the Fermi level the density of states, per eV and atom and averaged over about 0.1 eV, is highest (0.92) at −1.45 eV. It stays above half of that from −1.78 to −0.78 eV, which reaches beyond those 1.5 eV. Within 1.5 eV of the Fermi level it is lowest (0.037) at +0.50 eV."]}, "run_times": {"this_property": ["Our DFT code, r²SCAN single point with density of states (15 atoms, 7×7×7 k-mesh, 13×13×13 k-mesh for the density of states): 25 s on 16 vCPUs (AMD EPYC)."]}}